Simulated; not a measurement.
{"formula": "GaS", "space_group": "P6_3/mmc", "property": "the elastic constants, and the bulk, shear and Young's moduli", "method": {"name": "small strains, starting from the crystal as relaxed in AM05", "program": "VASP 6.6.1", "run_in": "AM05", "as_run": ["VASP strained the relaxed crystal, in AM05."], "by_quantity": ["elastic constant C₁₁, elastic constant C₁₂, elastic constant C₁₃, elastic constant C₃₃, elastic constant C₄₄, elastic constant C₆₆: AM05; from a calculation that gave no moduli"], "in_general": "The cell is strained slightly along each independent direction, its atoms are relaxed, and the elastic constants are read from the stresses, in the ground state's own method and magnetic order. The moduli are Hill's means for a dense polycrystal at 0 K. They say how a perfect crystal gives at first, and nothing of when it yields or breaks. Our DFT code, VASP or ABINIT gives the forces and stresses, and our own scripts fit the constants to them. Outside our DFT code they also relax the atoms, and they correct VASP's stress for its cutoff."}, "notes": ["VASP strained the relaxed crystal, in AM05."], "caution": "Some of these results are doubtful; see the notes after them.", "structure": {"cell": {"a": 3.579, "c": 21.761}, "sites": [["Ga", "4f", "1/3", "2/3", 0.1939], ["S", "4f", "1/3", "2/3", 0.6442]], "relaxed_in": "AM05", "starting_structure": "a measured one from the Crystallography Open Database"}, "values": {"bulk_modulus_in_GPa": null, "shear_modulus_in_GPa": null, "Young's_modulus_in_GPa": null}, "notes_on_the_results": {"notes": ["Elastic constants in GPa (atoms relaxed under strains of about 1%, x along a and y in the plane of a and b): C₁₁ = 79.9, C₁₂ = 18.3, C₁₃ = 0.7, C₃₃ = 3.4, C₄₄ = 0.0.", "Hill's mean would give a bulk modulus of 12.9 GPa and a shear modulus of 7.9 GPa. Those may be far off, and don't count as results, since the strain ε₄ costs too little to tell whether the crystal is mechanically stable."], "on_the_method": {"caveats": ["Its layers, chains or molecules are all but unbound in this functional, so its volume probably depends on where the relaxation stopped."]}}, "run_times": {"this_calculation": ["The learned potential PET-OMat, finite-difference Hessian to precondition DFT's relaxation, 5 runs (8 atoms): 8 to 12 s each on 4 vCPUs (Intel Xeon), summing to 47 s.", "VASP, AM05 relaxation in a fixed cell for the elastic constants, 5 runs (8 atoms, 128 k-points): from 56 s (2 steps) to 6.6 min (3 steps) on 16 vCPUs, summing to 16 min.", "Together these used 4.3 vCPU-hours."]}}